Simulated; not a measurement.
{"conductor": "ScAl (CsCl type)", "space_group": "Pm-3m (221)", "shape": "a free-standing (110) film", "atoms_in_the_bare_cut's_repeat": "Al6Sc6", "nominal_thickness_nm_at_r²SCAN's_lattice": 1.43, "series": ["The (110) films of ScAl (CsCl type)"], "about": "The ballistic conductance counts the channels that are open along the current, with the atoms at rest. It's the most that this perfect periodic structure could pass, with ideal contacts, and isn't a resistivity: a real line conducts far less once it's longer than a mean free path, and roughness can scatter its surface's states most.", "method": "Plane-wave PAW DFT in VASP, in r²SCAN, PBEsol and RPBE, at 450 eV, with the datasets Al and Sc_sv, about 15 Å of vacuum and no dipole correction. The structure is r²SCAN's, and in PBEsol and RPBE it's scaled evenly to that method's own bulk volume, without being relaxed again. The self-consistent run, which gives the work function, has a Gaussian smearing of 0.06 eV, and k-points that span 60 Å or more. In its fixed potential we took the bands and their slopes at 1028 k-points in r²SCAN, on a mesh that is 3 times as fine near the Fermi level. Our own script then continued each level linearly across its cell of that mesh, found the chemical potential at 300 K, and averaged the number of open channels over the electrons' energies. The bulk's values are calculated likewise, along the same direction. The nominal thickness is that of a layer that holds the conductor's atoms at the bulk's mean volume for an atom. The excess energy is at 0 K, over as much of the bulk crystal as its atoms make. 1 fΩ m² is 10⁻¹⁵ Ω m², and one quantum is 77.5 µS.", "structure_found_by": "It's a flat cut through the crystal. It keeps r²SCAN's bulk lattice along its plane, in the shortest repeat. PBEsol relaxed all its atoms, both as cut and from a shaken start with no symmetry. The shaken one ended no lower, to within 5 meV, so r²SCAN then relaxed the other. Longer repeats and other packings weren't searched, so it needn't be the lowest form, and a real film might reconstruct or break up. r²SCAN's relaxation has 0.1 eV of smearing, and k-points that span 40 Å or more. With those it also tried a start with parallel moments and one with mixed signs. No moment of 0.1 μB stayed that lowers the cell by 3 meV, so the final runs start with no spin.", "tests": "Our sums gave free electrons' exact conductance within 1% in one, two and three dimensions, but they can miscount at a node or a small gap, usually upwards, unless the mesh there is very fine. Several metals' bulk conductances are within about 1% of those that a second code, our DFT code, gave by another method, and CoSi's and CuAl2's within 3%. A finer mesh moved most tested bulks' by at most about 1%. In seven films, of Cu, Ru, Mo, NiAl, MoP, CoSi and NbAs, a cutoff of 600 eV, 5 Å more vacuum, denser k-points or a finer mesh for the bands moved r²SCAN's conductance by at most 1.1%, its excess energy by 0.4% and its work function by 0.03 eV (0.7%). ", "lab_check": "The conductance hasn't been checked against measurements. The work functions missed our check, on 24 clean faces of ten elements, in films of 1.5 nm or more, against Derry, Kern and Worth's recommended values (as arXiv:1902.07811 quotes them). On average r²SCAN's were 0.28 eV (5.9%) off, PBEsol's 0.20 eV (4.2%) and RPBE's 0.41 eV (8.7%), mostly too low, where our mark was 5%. Their changes between faces were 38 to 43% off, against a mark of 35%, though about 89% had the right sign.", "results": {"r²SCAN": {"ballistic_conductance_along": {"[001]": {"in_quanta_of_2e2_over_h_per_nm_of_width": 6.77, "per_area_of_the_cross_section_per_fOhm_m2": 0.367, "the_bulk's_per_fOhm_m2": 0.379, "over_the_bulk's": 0.967, "quanta_with_the_chemical_potential_shifted_by_eV": {"-0.2": 6.24, "-0.1": 6.38, "+0.1": 7.59, "+0.2": 8.03}, "conductivity_over_the_bulk's_if_all_states_had_one_lifetime": 0.904}, "[1-10]": {"in_quanta_of_2e2_over_h_per_nm_of_width": 6.57, "per_area_of_the_cross_section_per_fOhm_m2": 0.356, "the_bulk's_per_fOhm_m2": 0.387, "over_the_bulk's": 0.92, "quanta_with_the_chemical_potential_shifted_by_eV": {"-0.2": 6.9, "-0.1": 6.57, "+0.1": 7.19, "+0.2": 7.89}, "conductivity_over_the_bulk's_if_all_states_had_one_lifetime": 0.73}}, "density_of_states_at_the_chemical_potential_per_eV_and_atom_of_the_conductor": 0.399, "the_bulk's_density_of_states": 0.358, "work_function_eV": 3.59, "excess_energy_eV_per_atom": 0.226, "excess_energy_per_nominal_surface_J_m2": 1.35}, "PBEsol": {"lengths_scaled_by": 0.992, "ballistic_conductance_along": {"[001]": {"in_quanta_of_2e2_over_h_per_nm_of_width": 6.83, "per_area_of_the_cross_section_per_fOhm_m2": 0.373, "the_bulk's_per_fOhm_m2": 0.372, "over_the_bulk's": 1.0, "quanta_with_the_chemical_potential_shifted_by_eV": {"-0.2": 6.28, "-0.1": 6.2, "+0.1": 7.72, "+0.2": 8.48}, "conductivity_over_the_bulk's_if_all_states_had_one_lifetime": 0.917}, "[1-10]": {"in_quanta_of_2e2_over_h_per_nm_of_width": 6.55, "per_area_of_the_cross_section_per_fOhm_m2": 0.357, "the_bulk's_per_fOhm_m2": 0.381, "over_the_bulk's": 0.937, "quanta_with_the_chemical_potential_shifted_by_eV": {"-0.2": 6.73, "-0.1": 6.21, "+0.1": 7.2, "+0.2": 7.92}, "conductivity_over_the_bulk's_if_all_states_had_one_lifetime": 0.735}}, "density_of_states_at_the_chemical_potential_per_eV_and_atom_of_the_conductor": 0.432, "the_bulk's_density_of_states": 0.38, "work_function_eV": 3.64, "excess_energy_eV_per_atom": 0.236, "excess_energy_per_nominal_surface_J_m2": 1.44}, "RPBE": {"lengths_scaled_by": 1.011, "ballistic_conductance_along": {"[001]": {"in_quanta_of_2e2_over_h_per_nm_of_width": 6.85, "per_area_of_the_cross_section_per_fOhm_m2": 0.367, "the_bulk's_per_fOhm_m2": 0.379, "over_the_bulk's": 0.966, "quanta_with_the_chemical_potential_shifted_by_eV": {"-0.2": 6.45, "-0.1": 6.48, "+0.1": 7.75, "+0.2": 8.55}, "conductivity_over_the_bulk's_if_all_states_had_one_lifetime": 0.89}, "[1-10]": {"in_quanta_of_2e2_over_h_per_nm_of_width": 6.55, "per_area_of_the_cross_section_per_fOhm_m2": 0.351, "the_bulk's_per_fOhm_m2": 0.388, "over_the_bulk's": 0.904, "quanta_with_the_chemical_potential_shifted_by_eV": {"-0.2": 7.08, "-0.1": 6.64, "+0.1": 7.23, "+0.2": 8.43}, "conductivity_over_the_bulk's_if_all_states_had_one_lifetime": 0.698}}, "density_of_states_at_the_chemical_potential_per_eV_and_atom_of_the_conductor": 0.454, "the_bulk's_density_of_states": 0.407, "work_function_eV": 3.44, "excess_energy_eV_per_atom": 0.196, "excess_energy_per_nominal_surface_J_m2": 1.15}}, "agreement_on_the_conductance_per_area": {"[001]": {"range_across_methods_as_percent_of_their_mean": 2, "it_is": "within 3% of the bulk's in at least one method"}, "[1-10]": {"range_across_methods_as_percent_of_their_mean": 2, "it_is": "below the bulk's in every method"}}, "inside_the_film": {"about": "In r²SCAN. The shares of the conductance along [001] weigh each state by its projections on the atoms' spheres, which favour d orbitals.", "layers": 6, "spacings_of_the_top_layers_in_the_bulk_and_here_A": [[2.385, 2.406], [2.385, 2.459], [2.385, 2.365]], "percent_of_the_conductance_by_layer_from_the_top": [["AlSc", 19.8], ["AlSc", 18.1], ["AlSc", 12.0], ["AlSc", 12.0], ["AlSc", 18.1], ["AlSc", 19.9]]}, "structure_in_r²SCAN": {"repeat_A": [[3.3735, 0.0, 0.0], [0.0, 4.7708, 0.0]], "currents'_directions": {"[001]": [1.0, 0.0, 0.0], "[1-10]": [0.0, 1.0, 0.0]}, "atoms_A": [["Al", 3.373, 0.0, 7.572], ["Sc", 1.687, 2.385, 7.233], ["Al", 3.373, 2.385, 9.633], ["Sc", 1.687, 0.0, 9.984], ["Al", 3.373, 0.0, 12.405], ["Sc", 1.687, 2.385, 12.13], ["Al", 3.373, 2.385, 14.495], ["Sc", 1.687, 0.0, 14.77], ["Al", 3.373, 0.0, 17.267], ["Sc", 1.687, 2.385, 16.916], ["Al", 3.373, 2.385, 19.328], ["Sc", 1.687, 0.0, 19.667]]}, "run_times": ["r²SCAN relaxation of a bulk crystal, in VASP, 2 runs (2 atoms): 13 to 19 s each on 16 vCPUs (AMD EPYC, Intel Xeon).", "r²SCAN bands of a bulk crystal, in VASP (2 atoms): 175 s on 16 vCPUs (Intel Xeon).", "PBEsol relaxation of a bulk crystal, in VASP, 2 runs (2 atoms): 6 to 12 s each on 16 vCPUs (AMD EPYC, Intel Xeon).", "PBEsol bands of a bulk crystal, in VASP (2 atoms): 83 s on 16 vCPUs (AMD EPYC).", "RPBE relaxation of a bulk crystal, in VASP, 2 runs (2 atoms): 6 to 14 s each on 16 vCPUs (AMD EPYC, Intel Xeon).", "RPBE bands of a bulk crystal, in VASP (2 atoms): 83 s on 16 vCPUs (Intel Xeon).", "PBEsol relaxation of a film, in VASP, 2 runs (12 atoms): 400 to 811 s each on 16 vCPUs (AMD EPYC).", "r²SCAN relaxation of a film, in VASP (12 atoms): 862 s on 16 vCPUs (Intel Xeon).", "r²SCAN single point of a film, in VASP, 2 runs (12 atoms): 785 to 1,201 s each on 16 vCPUs (Intel Xeon).", "r²SCAN bands of a film, in VASP (12 atoms): 15,931 s on 16 vCPUs (AMD EPYC).", "r²SCAN single point of a bulk crystal, in VASP (2 atoms): 79 s on 16 vCPUs (Intel Xeon).", "PBEsol bands of a film, in VASP (12 atoms): 4,841 s on 16 vCPUs (AMD EPYC).", "PBEsol single point of a bulk crystal, in VASP (2 atoms): 34 s on 16 vCPUs (AMD EPYC).", "RPBE bands of a film, in VASP (12 atoms): 3,360 s on 16 vCPUs (AMD EPYC).", "RPBE single point of a bulk crystal, in VASP (2 atoms): 24 s on 16 vCPUs (AMD EPYC)."]}